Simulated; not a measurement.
{"formula": "La2Zn6Si3", "space_group": "P-62m", "property": "plasma frequency and Fermi velocity", "method": {"name": "r²SCAN", "program": "The DFT code and BoltzTraP2 26.3.1", "known_error": "In our tests on 28 metals, its plasma frequencies missed the measured ones by 13% in the median and were mostly too high, most of all in the magnets Fe and FeSn, at 1.7 and 2.6 times the measured."}, "notes": ["BoltzTraP2 interpolated the bands from 228 irreducible k-points. The sums over the Fermi surface are at 300 K, without spin–orbit coupling. The plasma frequency is Drude's, unscreened. All electrons are taken to have one mean free path λ, which isn't calculated. Correlations that make electrons heavier are left out."], "caution": "Some of these results are doubtful; see the notes after them.", "values": {"plasma_frequency_eV": 1.36, "rms_fermi_velocity_1e5_m_per_s": 3.62, "resistivity_times_mean_free_path_1e-16_ohm_m2": 114, "lowest_plasma_frequency_eV": 1.23, "highest_plasma_frequency_eV": 1.58, "resistivity_times_mean_free_path_along_best_axis_1e-16_ohm_m2": 93.5, "resistivity_times_mean_free_path_along_worst_axis_1e-16_ohm_m2": 127}, "structure": {"cell": {"a": 7.572, "c": 4.111}, "sites": [["La", "2c", "1/3", "2/3", 0], ["Zn", "3f", 0.1895, 0, 0], ["Zn", "3g", 0.703, 0, 0.5], ["Si", "3g", 0.3701, 0, 0.5]], "relaxed_in": "r²SCAN", "starting_structure": "a calculated one from the Open Quantum Materials Database"}, "ground_state": {"method": "r²SCAN", "program": "dft", "energy_above_hull_meV_per_atom": 0, "magnetic_order": "none"}, "notes_on_the_results": {"notes": ["The plasma frequency is 1.23 eV in the ab plane and 1.58 along c, with a root mean square of 1.36. On their own k-mesh, these sums have 0.10 states per eV and atom at the Fermi level.", "The resistivity times λ is 127 × 10⁻¹⁶ Ω m² in the ab plane and 93.5 along c, with a harmonic mean of 114.", "In this method it has few carriers, whose number rests on a slight overlap of the bands, so these figures are only rough."]}, "run_times": {"this_property": ["r²SCAN single point with band energies (11 atoms, 270 k-points, bands at 42 k-points): 30 s on 4 vCPUs (AMD EPYC).", "r²SCAN single point with band energies, 4 runs (11 atoms, 270 k-points): from 13 s (bands at 108 k-points) to 29 s (bands at 320 k-points) on 16 vCPUs (AMD EPYC), summing to 87 s.", "BoltzTraP2, band interpolation and Boltzmann transport, 3 runs (11 atoms, 3 bands): from 4 s (42 irreducible k-points) to 5 s (228 irreducible k-points) on 4 vCPUs (Intel Xeon), summing to 13 s.", "Together these used 26 vCPU-minutes."]}}